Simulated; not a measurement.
{"formula": "Sc2BiS", "space_group": "R3m", "property": "plasma frequency and Fermi velocity", "method": {"name": "r²SCAN", "program": "The DFT code and BoltzTraP2 26.3.1", "known_error": "In our tests on 28 metals, its plasma frequencies missed the measured ones by 13% in the median and were mostly too high, most of all in the magnets Fe and FeSn, at 1.7 and 2.6 times the measured."}, "notes": ["BoltzTraP2 interpolated the bands from 290 irreducible k-points. The sums over the Fermi surface are at 300 K, without spin–orbit coupling. The plasma frequency is Drude's, unscreened. All electrons are taken to have one mean free path λ, which isn't calculated. Correlations that make electrons heavier are left out."], "structure": {"cell": {"a": 3.791, "c": 21.031}, "sites": [["Sc", "3a", 0, 0, 0], ["Sc", "3a", 0, 0, 0.1983], ["Bi", "3a", 0, 0, 0.4317], ["S", "3a", 0, 0, 0.6017]], "relaxed_in": "r²SCAN", "starting_structure": "a calculated one from the Alexandria database"}, "values": {"plasma_frequency_eV": 3.45, "rms_fermi_velocity_1e5_m_per_s": 3.7, "resistivity_times_mean_free_path_1e-16_ohm_m2": 15.8, "lowest_plasma_frequency_eV": 2.4, "highest_plasma_frequency_eV": 3.87, "resistivity_times_mean_free_path_along_best_axis_1e-16_ohm_m2": 12.7, "resistivity_times_mean_free_path_along_worst_axis_1e-16_ohm_m2": 30.8}, "ground_state": {"method": "r²SCAN", "program": "dft", "energy_above_hull_meV_per_atom": 132, "magnetic_order": "none"}, "notes_on_the_results": {"notes": ["The plasma frequency is 3.87 eV in the ab plane and 2.40 along c, with a root mean square of 3.45. On their own k-mesh, these sums have 0.73 states per eV and atom at the Fermi level.", "The resistivity times λ is 12.7 × 10⁻¹⁶ Ω m² in the ab plane and 30.8 along c, with a harmonic mean of 15.8."]}, "run_times": {"this_property": ["r²SCAN single point with band energies, 3 runs (4 atoms, 578 k-points): from 14 s (bands at 98 k-points) to 32 s (bands at 320 k-points) on 4 vCPUs (AMD EPYC), summing to 68 s.", "BoltzTraP2, band interpolation and Boltzmann transport, 2 runs (4 atoms, 3 bands): 4 s (290 irreducible k-points) and 5 s (98 irreducible k-points) on 4 vCPUs (Intel Xeon).", "Together these used 5.1 vCPU-minutes."]}}